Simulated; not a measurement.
{"formula": "MgBeSe2", "space_group": "I-42d", "property": "point defect", "of": {"defect": "interstitial H"}, "method": {"name": "DD-RSH-CAM supercell at one k-point, with the atoms held where r²SCAN left them after a search in PBEsol, and corrected for its size", "program": "VASP 6.6.1, with our DFT code for the band gap and the permittivities, and pydefect 0.10.1 for the correction", "known_error": "Hydrogen's levels were 0.13 eV from measured ones on average in eight semiconductors, though in wide gaps it came out deep where a shallow state is also seen."}, "notes": ["Charges from +1 to −1 were calculated, in a supercell of 48 atoms whose images lie 10.4 Å apart. There, at one mean-value k-point, away from Γ, VASP relaxed ten defect structures with PBEsol, and then, with r²SCAN, the best at each charge that the defect held. A relaxation stops, often at its first step in the second functional, once it is predicted to gain under 4 meV more in the first or 8 meV in the second, and that gain is counted. One that runs out of steps may have up to 50 meV left. The size correction (after Kumagai and Oba) uses a static permittivity of 7.5 to 7.7 by axis.", "VASP then ran DD-RSH-CAM on four of the defect's structures and on the perfect cell, with the atoms held. Those are the states that were stable in r²SCAN or might become so, and the hybrid hasn't tested any other charge. The valence-band top is the perfect cell's highest level, moved by r²SCAN's step from its k-point to the true top, and the gap of 4.3 eV is DD-RSH-CAM's by our DFT code. DD-RSH-CAM's share of exact exchange falls from 100% at short range to 20% at long range, which is the inverse of the crystal's electronic permittivity, and is half way between at 0.4 Å.", "Only its likeliest places were calculated, so a lower one may have been missed. Only the nearest neighbours are listed, so longer bonds may be left out.", "The remaining notes are on the crystal's structure and ground state.", "The gap in r²SCAN is typically 20 to 30% too narrow, by our tests."], "values": {"host_band_gap_eV": 4.28, "stable_charges": [1, -1], "transition_levels": [{"charges": "+1/-1", "above_valence_band_eV": 2.19, "below_conduction_band_eV": 2.09}]}, "structure": {"cell": {"a": 5.644, "c": 10.715}, "sites": [["Mg", "4a", 0, 0, 0], ["Be", "4b", 0, 0, 0.5], ["Se", "8d", 0.2962, 0.25, 0.125]], "relaxed_in": "r²SCAN", "starting_structure": "a calculated one from the Alexandria database"}, "ground_state": {"method": "r²SCAN", "program": "our DFT code", "energy_above_hull_meV_per_atom": 44, "magnetic_order": "none"}, "notes_on_the_results": {"notes": ["As the Fermi level rises through the gap, the defect's charge goes from +1 to −1. (+1/−1) lies 2.19 eV above the valence-band top and 2.09 eV below the conduction-band bottom. It takes more than one electron at once (negative U), and there the charge 0 lies 0.80 eV higher.", "Counting from the valence-band top, the study from r²SCAN's energies, in HSE06's gap of 3.6 eV, has (+1/−1) at 1.68 eV. That puts (+1/−1) 1.97 eV below HSE06's conduction-band bottom.", "At a charge of +1, it has 1 Se at 1.50 Å. At a charge of −1, it has 1 Be at 1.42 Å and 2 Mg at 2.01 to 2.06 Å, and one Be atom has moved 1.1 Å towards it."]}, "run_times": {"this_property": ["Our DFT code, r²SCAN DFPT permittivity and Born charges with their ground state (8 atoms, 75 k-points, further k-points of its own for the field's response): 27 s on 4 vCPUs (AMD EPYC).", "Our DFT code, RPA@r²SCAN dielectric matrix at one q-point with its ground state (8 atoms, 4 k-points, 712 empty bands, 150 eV screening cutoff): 30 s on 16 vCPUs (AMD EPYC).", "Our DFT code, DD-RSH-CAM single point (8 atoms, 32 k-points): 17 s on 16 vCPUs (AMD EPYC).", "Our DFT code, DD-RSH-CAM's screened stand-in single point with band energies (8 atoms, 32 k-points, bands at 1 k-point): 12 s on 16 vCPUs (Intel Xeon 6975P-C).", "Our DFT code, r²SCAN single point (8 atoms, 75 k-points): 3 s on 4 vCPUs (Intel Xeon 6975P-C).", "Our DFT code, HSE06 single point with band energies (8 atoms, 32 k-points, bands at 1 k-point): 23 s on 16 vCPUs (AMD EPYC).", "Our DFT code, r²SCAN single point with band energies (8 atoms, 5×5×5 k-mesh, bands at 4 k-points): 10 s on 4 vCPUs (AMD EPYC).", "Our DFT code, r²SCAN DFPT Γ-point phonons, permittivity and Born charges with their ground state (8 atoms, 75 k-points, further k-points of its own for the field's response): 20 s on 16 vCPUs (AMD EPYC).", "pydefect, finite-size charge corrections, 21 runs: 3 to 4 s each on 4 vCPUs (AMD EPYC), summing to 64 s.", "Its runs, timed or not, include those on the perfect crystal, and the semilocal search for the defect's structures."]}}